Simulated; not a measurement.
{"formula": "Sc2Rh3Sn", "space_group": "P-3m1", "property": "orbital make-up of the electronic states", "method": {"name": "r²SCAN, with Löwdin's projections of the states", "program": "our DFT code", "known_error": "In our tests on 61 crystals, our DFT code and VASP agreed within 0.05 eV on a centre and 1 point on a share nine times in ten, but another choice of orbitals often changes a share by 10 to 60% of itself, and typically moves a centre by 0.1 eV, or by 0.3 for an early metal's d and 0.7 for a metal's p."}, "notes": ["Our DFT code projects the states on free atoms' orbitals, made orthogonal by Löwdin's method, and our own script averages over energy, so counts and shares are approximate.", "A shell's centre is the mean energy of the middle 80% of its filled states, over all its element's atoms, and its marks are the means around their 10% and 90% points. Its count includes its share of the bonds, so a formally empty shell has one too.", "Energies are from the Fermi level, and states are counted down to −12 eV, or −17 for Sc 3d, Sn 5s and Sn 5p. A shell may have gaps between its marks, so its centre is a mean and needn't be a level. Weight in a distant band can pull a mark far out, and the centre too.", "Densities of states are of both spins, and are converged to about 5%, except beside narrow peaks and in dips. Those at the Fermi level are averaged over about 0.1 eV, so beside a steep edge they take in its tail.", "The rest of the states lies in shells that aren't named, such as most elements' outer s, or in no orbital, as between the atoms. Most metals' empty p shells aren't projected on, so their neighbours' counts and shares take in part of that weight.", "The d shell of Sc is wide enough to take in part of the neighbours' states, so its weight in the filled states and at the Fermi level can be too high.", "These states are calculated without spin–orbit coupling, which would split Sn 5p."], "caution": "The crystal's structure or ground state is in some doubt; see the notes after the results.", "values": {"filled_shells": {"Sc 3d": {"electrons_per_atom": 1.8, "centre_eV": -2.85, "lower_mark_eV": -4.9, "upper_mark_eV": -0.8}, "Rh 4d": {"electrons_per_atom": 8.5, "centre_eV": -2.97, "lower_mark_eV": -4.5, "upper_mark_eV": -1.7}, "Sn 5s": {"electrons_per_atom": 1.3, "centre_eV": -8.82, "lower_mark_eV": -9.7, "upper_mark_eV": -3.9}, "Sn 5p": {"electrons_per_atom": 2.9, "centre_eV": -4.11, "lower_mark_eV": -5.7, "upper_mark_eV": -1.0}}, "states_at_the_fermi_level_per_eV_per_atom": 0.59, "mean_states_per_eV_per_atom_in_ranges_from_the_fermi_level": {"−1.5 to 0 eV": 0.36, "−0.3 to 0 eV": 0.5, "0 to 0.3 eV": 0.67, "0 to 1.5 eV": 0.66}, "shares_at_the_fermi_level_percent": {"Rh 4d": 56, "Sc 3d": 18, "Sn 5p": 13, "Sn 5s": 1, "the rest": 12}, "states_at_the_fermi_level_per_eV_per_atom_of_its_element": {"Sc 3d": 0.32, "Rh 4d": 0.66, "Sn 5s": 0.021, "Sn 5p": 0.46}}, "structure": {"cell": {"a": 4.528, "c": 11.119}, "sites": [["Sc", "1a", 0, 0, 0], ["Sc", "1b", 0, 0, 0.5], ["Sc", "2d", "1/3", "2/3", 0.1704], ["Rh", "2c", 0, 0, 0.2484], ["Rh", "2d", "1/3", "2/3", 0.4194], ["Rh", "2d", "1/3", "2/3", 0.9177], ["Sn", "2d", "1/3", "2/3", 0.6673]], "relaxed_in": "r²SCAN", "starting_structure": "a calculated one from the Alexandria database"}, "ground_state": {"method": "r²SCAN", "program": "our DFT code", "energy_above_hull_meV_per_atom": 18, "magnetic_order": "ferromagnetic", "kind_of_order_is_decided_in_this_method": false}, "notes_on_the_results": {"notes": ["Within 1.5 eV of the Fermi level the density of states, per eV and atom and averaged over about 0.1 eV, is highest (0.94) at the upper end of that range. Within 1.5 eV of the Fermi level it is lowest (0.11) at −0.50 eV.", "The remaining notes are on the crystal's structure and ground state.", "The magnetic order is undecided, since the lowest states are too close to rank with confidence. DFT often gives a metal weak moments that the real one lacks, so this one's may not be real."]}, "run_times": {"this_property": ["Our DFT code, r²SCAN single point with density of states (12 atoms, 324 k-points, 1,734-point k-mesh for the density of states, spin-polarised): 1.7 min on 16 vCPUs (Intel Xeon)."]}}